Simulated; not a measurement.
{"material": "amorphous Zr₀.₆Hf₀.₄O₂ on 4H-SiC", "family": "amorphous insulators on GaN and silicon carbide", "design": {"channel": "4H-SiC", "host": "Zr", "guest": "Hf", "share": 0.4, "nitrogen": 0}, "what": "one periodic stack of partly crystallised Zr₀.₆Hf₀.₄O₂ and 4H-SiC(0001), with two interfaces", "formula": "Hf12Zr18C120H24O72Si120", "method": "Quenched from the melt with the learned potential PET-MAD, and partly relaxed in r²SCAN with the channel's inner planes held. The barriers use this stack's line-up, HSE06 edges for the channel, and dielectric-dependent PBE0 edges for the vibrating glass. The channel is two mirrored halves, whose backs are capped with hydrogen and face each other across a gap.", "check_against_measurements": {"summary": "Barriers for holes were compared with 18 photoemission values from three groups, mostly of simple oxides on GaN. A change of insulator within one group's values was 0.63 eV off, against 1.03 eV for predicting no change, but among the metal oxides alone it was hardly better than predicting no change. Barriers for electrons failed the same check (1.6 eV off, no better than no change), and oxynitrides, the interface's own dipole and the other properties are unchecked.", "properties": {"barrier for holes": {"bar": "missed, with an error in a change of 0.63 eV, where 0.5 was allowed and predicting no change gives 1.03", "least_change_taken_as_resolved": "0.65 eV"}}, "failed": {"barrier for electrons": "an error in a change of 1.63 eV, against a bar of 0.50 and 1.60 for predicting no change"}}, "known_limit": "Against 12 measured cases on GaN and SiC, ten of this method's conduction edges were within about 0.8 eV, as often high as low. MgO's was about 3 eV too low, and that of an oxide of Al and Ti 1.5 eV too high. So a change in the barrier for electrons between insulators was no better than predicting none.", "caveats": ["By our own rule, a cell is partly crystallised if its cations' strongest Bragg peak is over half a perfect crystal's. Glassy ones have 0.15 to 0.4 of it, and some lie between.", "The hybrid's gaps of these glasses can miss those of real films by about 2 eV either way. Silica's is 9.9 eV against a measured 8.9 (Afanas'ev and Stesmans, 2000), and MgO's barriers on GaN are 2.3 eV for holes and 0.1 for electrons, against a measured 1.2 and 2.8 (Supardan and colleagues, 2019)."], "quench_ps": 13.8, "partly_crystallised": true, "strongest_bragg_peak_of_the_cations": 0.5, "barriers_ev": {"electrons": 0.563, "holes": 1.932}, "r2scan_gap_at_one_k_point_ev": 2.913, "largest_force_left_ev_angstrom": 0.087, "structure_from_learned_potential": {"lattice_angstrom": [[9.228, 5.328, 0.0], [-9.228, 5.328, 0.0], [0.0, 0.0, 43.604]], "sites_fractional": [["Si", 0.9963, 0.5083, 0.6293], ["Si", 0.1664, 0.8373, 0.6284], ["Si", 0.0001, 0.0068, 0.6294], ["Si", 0.1661, 0.3422, 0.6276], ["Si", 0.3323, 0.6676, 0.6291], ["Si", 0.3318, 0.1722, 0.6288], ["Si", 0.4977, 0.5008, 0.6275], ["Si", 0.6639, 0.8355, 0.629], ["Si", 0.4946, 0.0002, 0.6307], ["Si", 0.6625, 0.3334, 0.6288], ["Si", 0.8286, 0.6696, 0.6274], ["Si", 0.8332, 0.1718, 0.6298], ["C", 0.1655, 0.6697, 0.6146], ["C", 0.3317, 0.0039, 0.6147], ["C", 0.1652, 0.1722, 0.6142], ["C", 0.3335, 0.5035, 0.6133], ["C", 0.4978, 0.8361, 0.615], ["C", 0.4988, 0.3352, 0.6137], ["C", 0.6635, 0.6692, 0.6136], ["C", 0.8318, 0.0039, 0.6153], ["C", 0.6639, 0.166, 0.6155], ["C", 0.8291, 0.5022, 0.614], ["C", 0.9987, 0.8374, 0.6148], ["C", 0.9968, 0.3394, 0.6146], ["Si", 0.1664, 0.6669, 0.571], ["Si", 0.3332, 0.0006, 0.5711], ["Si", 0.1664, 0.1675, 0.5709], ["Si", 0.3334, 0.5006, 0.5704], ["Si", 0.4996, 0.834, 0.5713], ["Si", 0.4998, 0.3335, 0.5707], ["Si", 0.6659, 0.667, 0.5706], ["Si", 0.833, 0.0009, 0.5713], ["Si", 0.666, 0.166, 0.5715], ["Si", 0.8326, 0.5001, 0.5708], ["Si", 1.0, 0.8343, 0.571], ["Si", 0.999, 0.3344, 0.571], ["C", 0.1667, 0.5, 0.5564], ["C", 0.3333, 0.8333, 0.5564], ["C", 0.1667, 1.0, 0.5564], ["C", 0.3333, 0.3333, 0.5564], ["C", 0.5, 0.6667, 0.5564], ["C", 0.5, 0.1667, 0.5564], ["C", 0.6667, 0.5, 0.5564], ["C", 0.8333, 0.8333, 0.5564], ["C", 0.6667, 1.0, 0.5564], ["C", 0.8333, 0.3333, 0.5564], ["C", 0.0, 0.6667, 0.5564], ["C", 0.0, 0.1667, 0.5564], ["Si", 0.1667, 0.5, 0.513], ["Si", 0.3333, 0.8333, 0.513], ["Si", 0.1667, 1.0, 0.513], ["Si", 0.3333, 0.3333, 0.513], ["Si", 0.5, 0.6667, 0.513], ["Si", 0.5, 0.1667, 0.513], ["Si", 0.6667, 0.5, 0.513], ["Si", 0.8333, 0.8333, 0.513], ["Si", 0.6667, 1.0, 0.513], ["Si", 0.8333, 0.3333, 0.513], ["Si", 0.0, 0.6667, 0.513], ["Si", 0.0, 0.1667, 0.513], ["C", 0.1667, 0.6667, 0.4985], ["C", 0.3333, 0.0, 0.4985], ["C", 0.1667, 0.1667, 0.4985], ["C", 0.3333, 0.5, 0.4985], ["C", 0.5, 0.8333, 0.4985], ["C", 0.5, 0.3333, 0.4985], ["C", 0.6667, 0.6667, 0.4985], ["C", 0.8333, 0.0, 0.4985], ["C", 0.6667, 0.1667, 0.4985], ["C", 0.8333, 0.5, 0.4985], ["C", 0.0, 0.8333, 0.4985], ["C", 0.0, 0.3333, 0.4985], ["Si", 0.1667, 0.6667, 0.4552], ["Si", 0.3333, 0.0, 0.4552], ["Si", 0.1667, 0.1667, 0.4552], ["Si", 0.3333, 0.5, 0.4552], ["Si", 0.5, 0.8333, 0.4552], ["Si", 0.5, 0.3333, 0.4552], ["Si", 0.6667, 0.6667, 0.4552], ["Si", 0.8333, 0.0, 0.4552], ["Si", 0.6667, 0.1667, 0.4552], ["Si", 0.8333, 0.5, 0.4552], ["Si", 0.0, 0.8333, 0.4552], ["Si", 0.0, 0.3333, 0.4552], ["C", 1.0, 0.5, 0.4409], ["C", 0.1667, 0.8333, 0.4409], ["C", 0.0, 0.0, 0.4409], ["C", 0.1667, 0.3333, 0.4409], ["C", 0.3333, 0.6667, 0.4409], ["C", 0.3333, 0.1667, 0.4409], ["C", 0.5, 0.5, 0.4409], ["C", 0.6667, 0.8333, 0.4409], ["C", 0.5, 1.0, 0.4409], ["C", 0.6667, 0.3333, 0.4409], ["C", 0.8333, 0.6667, 0.4409], ["C", 0.8333, 0.1667, 0.4409], ["Si", 1.0, 0.5, 0.3975], ["Si", 0.1667, 0.8333, 0.3975], ["Si", 0.0, 0.0, 0.3975], ["Si", 0.1667, 0.3333, 0.3975], ["Si", 0.3333, 0.6667, 0.3975], ["Si", 0.3333, 0.1667, 0.3975], ["Si", 0.5, 0.5, 0.3975], ["Si", 0.6667, 0.8333, 0.3975], ["Si", 0.5, 1.0, 0.3975], ["Si", 0.6667, 0.3333, 0.3975], ["Si", 0.8333, 0.6667, 0.3975], ["Si", 0.8333, 0.1667, 0.3975], ["C", 0.1667, 0.6667, 0.383], ["C", 0.3333, 0.0, 0.383], ["C", 0.1667, 0.1667, 0.383], ["C", 0.3333, 0.5, 0.383], ["C", 0.5, 0.8333, 0.383], ["C", 0.5, 0.3333, 0.383], ["C", 0.6667, 0.6667, 0.383], ["C", 0.8333, 0.0, 0.383], ["C", 0.6667, 0.1667, 0.383], ["C", 0.8333, 0.5, 0.383], ["C", 0.0, 0.8333, 0.383], ["C", 0.0, 0.3333, 0.383], ["H", 0.1667, 0.6667, 0.3585], ["H", 0.3333, 0.0, 0.3585], ["H", 0.1667, 0.1667, 0.3585], ["H", 0.3333, 0.5, 0.3585], ["H", 0.5, 0.8333, 0.3585], ["H", 0.5, 0.3333, 0.3585], ["H", 0.6667, 0.6667, 0.3585], ["H", 0.8333, 0.0, 0.3585], ["H", 0.6667, 0.1667, 0.3585], ["H", 0.8333, 0.5, 0.3585], ["H", 0.0, 0.8333, 0.3585], ["H", 0.0, 0.3333, 0.3585], ["Si", 0.0049, 0.506, 0.9989], ["Si", 0.1693, 0.8357, 1.0], ["Si", 0.0028, 0.0022, 0.9996], ["Si", 0.1684, 0.3351, 0.9985], ["Si", 0.3356, 0.668, 0.0007], ["Si", 0.3394, 0.173, 0.9979], ["Si", 0.5027, 0.5017, 0.9987], ["Si", 0.6709, 0.8345, 0.0002], ["Si", 0.5051, 0.0059, 0.0022], ["Si", 0.6728, 0.3361, 0.0005], ["Si", 0.8362, 0.6693, 0.9995], ["Si", 0.8338, 0.1641, 0.0004], ["C", 0.1702, 0.6697, 0.0146], ["C", 0.3353, 0.0044, 0.0138], ["C", 0.1713, 0.1704, 0.0131], ["C", 0.3351, 0.5007, 0.0135], ["C", 0.5024, 0.8354, 0.0142], ["C", 0.5039, 0.3366, 0.0137], ["C", 0.6681, 0.6663, 0.014], ["C", 0.836, 0.9997, 0.0151], ["C", 0.6708, 0.1694, 0.0155], ["C", 0.8383, 0.5037, 0.0139], ["C", 0.003, 0.8357, 0.014], ["C", 0.0024, 0.3362, 0.0129], ["Si", 0.167, 0.667, 0.0578], ["Si", 0.3333, 0.0012, 0.0576], ["Si", 0.1677, 0.1676, 0.0571], ["Si", 0.3334, 0.4997, 0.0574], ["Si", 0.5004, 0.8336, 0.0578], ["Si", 0.5004, 0.334, 0.0573], ["Si", 0.6669, 0.6662, 0.0575], ["Si", 0.8338, 0.9997, 0.0579], ["Si", 0.6675, 0.1672, 0.0583], ["Si", 0.8344, 0.5008, 0.0575], ["Si", 0.0003, 0.8337, 0.0575], ["Si", 0.0006, 0.334, 0.0571], ["C", 0.1667, 0.5, 0.0721], ["C", 0.3333, 0.8333, 0.0721], ["C", 0.1667, 1.0, 0.0721], ["C", 0.3333, 0.3333, 0.0721], ["C", 0.5, 0.6667, 0.0721], ["C", 0.5, 0.1667, 0.0721], ["C", 0.6667, 0.5, 0.0721], ["C", 0.8333, 0.8333, 0.0721], ["C", 0.6667, 1.0, 0.0721], ["C", 0.8333, 0.3333, 0.0721], ["C", 0.0, 0.6667, 0.0721], ["C", 0.0, 0.1667, 0.0721], ["Si", 0.1667, 0.5, 0.1155], ["Si", 0.3333, 0.8333, 0.1155], ["Si", 0.1667, 1.0, 0.1155], ["Si", 0.3333, 0.3333, 0.1155], ["Si", 0.5, 0.6667, 0.1155], ["Si", 0.5, 0.1667, 0.1155], ["Si", 0.6667, 0.5, 0.1155], ["Si", 0.8333, 0.8333, 0.1155], ["Si", 0.6667, 1.0, 0.1155], ["Si", 0.8333, 0.3333, 0.1155], ["Si", 0.0, 0.6667, 0.1155], ["Si", 0.0, 0.1667, 0.1155], ["C", 0.1667, 0.6667, 0.13], ["C", 0.3333, 0.0, 0.13], ["C", 0.1667, 0.1667, 0.13], ["C", 0.3333, 0.5, 0.13], ["C", 0.5, 0.8333, 0.13], ["C", 0.5, 0.3333, 0.13], ["C", 0.6667, 0.6667, 0.13], ["C", 0.8333, 0.0, 0.13], ["C", 0.6667, 0.1667, 0.13], ["C", 0.8333, 0.5, 0.13], ["C", 0.0, 0.8333, 0.13], ["C", 0.0, 0.3333, 0.13], ["Si", 0.1667, 0.6667, 0.1732], ["Si", 0.3333, 0.0, 0.1732], ["Si", 0.1667, 0.1667, 0.1732], ["Si", 0.3333, 0.5, 0.1732], ["Si", 0.5, 0.8333, 0.1732], ["Si", 0.5, 0.3333, 0.1732], ["Si", 0.6667, 0.6667, 0.1732], ["Si", 0.8333, 0.0, 0.1732], ["Si", 0.6667, 0.1667, 0.1732], ["Si", 0.8333, 0.5, 0.1732], ["Si", 0.0, 0.8333, 0.1732], ["Si", 0.0, 0.3333, 0.1732], ["C", 1.0, 0.5, 0.1875], ["C", 0.1667, 0.8333, 0.1875], ["C", 0.0, 0.0, 0.1875], ["C", 0.1667, 0.3333, 0.1875], ["C", 0.3333, 0.6667, 0.1875], ["C", 0.3333, 0.1667, 0.1875], ["C", 0.5, 0.5, 0.1875], ["C", 0.6667, 0.8333, 0.1875], ["C", 0.5, 1.0, 0.1875], ["C", 0.6667, 0.3333, 0.1875], ["C", 0.8333, 0.6667, 0.1875], ["C", 0.8333, 0.1667, 0.1875], ["Si", 1.0, 0.5, 0.231], ["Si", 0.1667, 0.8333, 0.231], ["Si", 0.0, 0.0, 0.231], ["Si", 0.1667, 0.3333, 0.231], ["Si", 0.3333, 0.6667, 0.231], ["Si", 0.3333, 0.1667, 0.231], ["Si", 0.5, 0.5, 0.231], ["Si", 0.6667, 0.8333, 0.231], ["Si", 0.5, 1.0, 0.231], ["Si", 0.6667, 0.3333, 0.231], ["Si", 0.8333, 0.6667, 0.231], ["Si", 0.8333, 0.1667, 0.231], ["C", 0.1667, 0.6667, 0.2454], ["C", 0.3333, 0.0, 0.2454], ["C", 0.1667, 0.1667, 0.2454], ["C", 0.3333, 0.5, 0.2454], ["C", 0.5, 0.8333, 0.2454], ["C", 0.5, 0.3333, 0.2454], ["C", 0.6667, 0.6667, 0.2454], ["C", 0.8333, 0.0, 0.2454], ["C", 0.6667, 0.1667, 0.2454], ["C", 0.8333, 0.5, 0.2454], ["C", 0.0, 0.8333, 0.2454], ["C", 0.0, 0.3333, 0.2454], ["H", 0.1667, 0.6667, 0.27], ["H", 0.3333, 0.0, 0.27], ["H", 0.1667, 0.1667, 0.27], ["H", 0.3333, 0.5, 0.27], ["H", 0.5, 0.8333, 0.27], ["H", 0.5, 0.3333, 0.27], ["H", 0.6667, 0.6667, 0.27], ["H", 0.8333, 0.0, 0.27], ["H", 0.6667, 0.1667, 0.27], ["H", 0.8333, 0.5, 0.27], ["H", 0.0, 0.8333, 0.27], ["H", 0.0, 0.3333, 0.27], ["O", 0.6856, 0.166, 0.902], ["Zr", 0.6397, 0.6682, 0.6954], ["Zr", 0.5563, 0.6826, 0.9297], ["O", 0.8717, 0.5178, 0.9019], ["Hf", 0.819, 0.3429, 0.6948], ["Hf", 0.6148, 0.4819, 0.869], ["O", 0.6665, 0.8223, 0.963], ["Hf", 0.7283, 0.7544, 0.8108], ["O", 0.1744, 0.8297, 0.962], ["O", 0.9539, 0.0746, 0.7345], ["O", 0.9034, 0.5423, 0.7259], ["Zr", 0.4215, 0.3204, 0.7027], ["O", 0.0292, 0.8513, 0.8994], ["O", 0.9652, 0.3169, 0.9191], ["O", 0.5957, 0.5639, 0.8304], ["O", 0.849, 0.1901, 0.6685], ["O", 0.472, 0.3594, 0.7612], ["O", 0.045, 0.1371, 0.8409], ["O", 0.6337, 0.4777, 0.7125], ["O", 0.3368, 0.1839, 0.6659], ["Zr", 0.9685, 0.4242, 0.7576], ["O", 0.1682, 0.3359, 0.9597], ["O", 0.3947, 0.3785, 0.8706], ["O", 0.3915, 0.1347, 0.7212], ["O", 0.0208, 0.3728, 0.7126], ["O", 0.2099, 0.5043, 0.7533], ["O", 0.3283, 0.6554, 0.666], ["O", 0.3355, 0.6689, 0.9622], ["O", 0.9825, 0.5247, 0.6672], ["Hf", 0.5559, 0.1877, 0.9317], ["O", 0.3435, 0.5163, 0.9143], ["O", 0.8451, 0.0012, 0.8974], ["Hf", 0.2835, 0.7401, 0.7652], ["O", 0.3684, 0.0064, 0.911], ["O", 0.8458, 0.6737, 0.962], ["O", 0.0054, 0.0259, 0.6668], ["O", 0.6188, 0.6405, 0.7711], ["O", 0.7645, 0.2736, 0.7359], ["Zr", 0.2018, 0.3359, 0.8565], ["O", 0.8232, 0.6741, 0.6654], ["Zr", 0.2535, 0.876, 0.8707], ["O", 0.0777, 0.6168, 0.7823], ["O", 0.7276, 0.3857, 0.8493], ["O", 0.0901, 0.4268, 0.8707], ["O", 0.1658, 0.3595, 0.6647], ["O", 0.4748, 0.9897, 0.6682], ["O", 0.8281, 0.1441, 0.9637], ["O", 0.9219, 0.2692, 0.7907], ["O", 0.504, 0.0142, 0.9641], ["O", 0.5279, 0.1566, 0.7985], ["Hf", 0.39, 0.5062, 0.7727], ["O", 0.7245, 0.8801, 0.8459], ["O", 0.1673, 0.0949, 0.7734], ["Zr", 0.1499, 0.4957, 0.9278], ["O", 0.1187, 0.8868, 0.7231], ["O", 0.4124, 0.9408, 0.7452], ["Zr", 0.3437, 0.3258, 0.9249], ["O", 0.1864, 0.6993, 0.9108], ["Zr", 0.3698, 0.0984, 0.7685], ["Hf", 0.2449, 0.5237, 0.7026], ["O", 0.2375, 0.8903, 0.7885], ["Hf", 0.0429, 0.1683, 0.7952], ["O", 0.6613, 0.8215, 0.6664], ["Hf", 0.646, 0.9818, 0.8727], ["Zr", 0.9765, 0.9128, 0.7516], ["O", 0.2358, 0.3095, 0.715], ["Zr", 0.8667, 0.3469, 0.881], ["O", 0.494, 0.5024, 0.9605], ["O", 0.5295, 0.3335, 0.9093], ["Hf", 0.3303, 0.9336, 0.7022], ["O", 0.4538, 0.9344, 0.8565], ["O", 0.4476, 0.5853, 0.7209], ["O", 0.7797, 0.172, 0.8478], ["O", 0.7962, 0.4346, 0.7848], ["O", 0.6767, 0.3257, 0.9636], ["O", 0.8847, 0.7246, 0.7806], ["O", 0.1515, 0.2097, 0.9024], ["Zr", 0.9564, 0.9347, 0.8662], ["O", 0.6629, 0.3256, 0.6662], ["Zr", 0.958, 0.1257, 0.9328], ["Zr", 0.9856, 0.7085, 0.6964], ["O", 0.8826, 0.7562, 0.8395], ["Zr", 0.0555, 0.7573, 0.8136], ["Zr", 0.0277, 0.1829, 0.6959], ["Zr", 0.7089, 0.5221, 0.7561], ["O", 0.0246, 0.5293, 0.961], ["O", 0.516, 0.8374, 0.9107], ["O", 0.1533, 0.9542, 0.8449], ["O", 0.3568, 0.1907, 0.9596], ["O", 0.4179, 0.6965, 0.7876], ["O", 0.4991, 0.4974, 0.6655], ["Hf", 0.3574, 0.8486, 0.9372], ["O", 0.1645, 0.8355, 0.6665], ["O", 0.8291, 0.7536, 0.7212], ["O", 0.8846, 0.9609, 0.7911], ["O", 0.1318, 0.6959, 0.8472], ["Hf", 0.7253, 0.2635, 0.8126], ["O", 0.2401, 0.3653, 0.8081], ["Zr", 0.9812, 0.6892, 0.9292], ["O", 0.6657, 0.6455, 0.8983], ["O", 0.0053, 0.0109, 0.9623], ["O", 0.2286, 0.708, 0.7171]]}, "structure_after_r2scan": {"lattice_angstrom": [[9.228, 5.328, 0.0], [-9.228, 5.328, 0.0], [0.0, 0.0, 43.604]], "sites_fractional": [["Si", 0.9958, 0.5048, 0.629], ["Si", 0.1654, 0.8343, 0.6284], ["Si", 0.9994, 0.0036, 0.6291], ["Si", 0.1654, 0.3388, 0.6274], ["Si", 0.3315, 0.6648, 0.6291], ["Si", 0.3311, 0.1689, 0.6285], ["Si", 0.4967, 0.4975, 0.6276], ["Si", 0.6633, 0.8322, 0.6291], ["Si", 0.4938, 0.997, 0.6306], ["Si", 0.662, 0.3308, 0.6286], ["Si", 0.8284, 0.6665, 0.6276], ["Si", 0.8324, 0.1682, 0.6294], ["C", 0.1651, 0.6674, 0.6146], ["C", 0.3309, 0.0009, 0.6147], ["C", 0.1648, 0.1695, 0.6142], ["C", 0.3328, 0.501, 0.6134], ["C", 0.4975, 0.8335, 0.6151], ["C", 0.4983, 0.3327, 0.6137], ["C", 0.6632, 0.6664, 0.6138], ["C", 0.8309, 0.0006, 0.6152], ["C", 0.6633, 0.1636, 0.6154], ["C", 0.8288, 0.4998, 0.614], ["C", 0.9981, 0.8347, 0.6149], ["C", 0.9964, 0.3366, 0.6145], ["Si", 0.1664, 0.6665, 0.5711], ["Si", 0.3331, 0.0, 0.5711], ["Si", 0.1664, 0.1671, 0.5709], ["Si", 0.3334, 0.5002, 0.5705], ["Si", 0.4996, 0.8334, 0.5714], ["Si", 0.4998, 0.3331, 0.5707], ["Si", 0.6658, 0.6664, 0.5707], ["Si", 0.8327, 0.0002, 0.5713], ["Si", 0.6658, 0.1654, 0.5714], ["Si", 0.8324, 0.4997, 0.5708], ["Si", 0.9998, 0.8338, 0.5711], ["Si", 0.999, 0.334, 0.571], ["C", 0.1667, 0.5, 0.5564], ["C", 0.3333, 0.8333, 0.5564], ["C", 0.1667, 1.0, 0.5564], ["C", 0.3333, 0.3333, 0.5564], ["C", 0.5, 0.6667, 0.5564], ["C", 0.5, 0.1667, 0.5564], ["C", 0.6667, 0.5, 0.5564], ["C", 0.8333, 0.8333, 0.5564], ["C", 0.6667, 1.0, 0.5564], ["C", 0.8333, 0.3333, 0.5564], ["C", 0.0, 0.6667, 0.5564], ["C", 0.0, 0.1667, 0.5564], ["Si", 0.1667, 0.5, 0.513], ["Si", 0.3333, 0.8333, 0.513], ["Si", 0.1667, 1.0, 0.513], ["Si", 0.3333, 0.3333, 0.513], ["Si", 0.5, 0.6667, 0.513], ["Si", 0.5, 0.1667, 0.513], ["Si", 0.6667, 0.5, 0.513], ["Si", 0.8333, 0.8333, 0.513], ["Si", 0.6667, 1.0, 0.513], ["Si", 0.8333, 0.3333, 0.513], ["Si", 0.0, 0.6667, 0.513], ["Si", 0.0, 0.1667, 0.513], ["C", 0.1667, 0.6667, 0.4985], ["C", 0.3333, 0.0, 0.4985], ["C", 0.1667, 0.1667, 0.4985], ["C", 0.3333, 0.5, 0.4985], ["C", 0.5, 0.8333, 0.4985], ["C", 0.5, 0.3333, 0.4985], ["C", 0.6667, 0.6667, 0.4985], ["C", 0.8333, 0.0, 0.4985], ["C", 0.6667, 0.1667, 0.4985], ["C", 0.8333, 0.5, 0.4985], ["C", 0.0, 0.8333, 0.4985], ["C", 0.0, 0.3333, 0.4985], ["Si", 0.1667, 0.6667, 0.4552], ["Si", 0.3333, 0.0, 0.4552], ["Si", 0.1667, 0.1667, 0.4552], ["Si", 0.3333, 0.5, 0.4552], ["Si", 0.5, 0.8333, 0.4552], ["Si", 0.5, 0.3333, 0.4552], ["Si", 0.6667, 0.6667, 0.4552], ["Si", 0.8333, 0.0, 0.4552], ["Si", 0.6667, 0.1667, 0.4552], ["Si", 0.8333, 0.5, 0.4552], ["Si", 0.0, 0.8333, 0.4552], ["Si", 0.0, 0.3333, 0.4552], ["C", 1.0, 0.5, 0.4409], ["C", 0.1667, 0.8333, 0.4409], ["C", 0.0, 0.0, 0.4409], ["C", 0.1667, 0.3333, 0.4409], ["C", 0.3333, 0.6667, 0.4409], ["C", 0.3333, 0.1667, 0.4409], ["C", 0.5, 0.5, 0.4409], ["C", 0.6667, 0.8333, 0.4409], ["C", 0.5, 1.0, 0.4409], ["C", 0.6667, 0.3333, 0.4409], ["C", 0.8333, 0.6667, 0.4409], ["C", 0.8333, 0.1667, 0.4409], ["Si", 1.0, 0.5, 0.3975], ["Si", 0.1667, 0.8333, 0.3975], ["Si", 0.0, 0.0, 0.3975], ["Si", 0.1667, 0.3333, 0.3975], ["Si", 0.3333, 0.6667, 0.3975], ["Si", 0.3333, 0.1667, 0.3975], ["Si", 0.5, 0.5, 0.3975], ["Si", 0.6667, 0.8333, 0.3975], ["Si", 0.5, 1.0, 0.3975], ["Si", 0.6667, 0.3333, 0.3975], ["Si", 0.8333, 0.6667, 0.3975], ["Si", 0.8333, 0.1667, 0.3975], ["C", 0.1667, 0.6667, 0.383], ["C", 0.3333, 0.0, 0.383], ["C", 0.1667, 0.1667, 0.383], ["C", 0.3333, 0.5, 0.383], ["C", 0.5, 0.8333, 0.383], ["C", 0.5, 0.3333, 0.383], ["C", 0.6667, 0.6667, 0.383], ["C", 0.8333, 0.0, 0.383], ["C", 0.6667, 0.1667, 0.383], ["C", 0.8333, 0.5, 0.383], ["C", 0.0, 0.8333, 0.383], ["C", 0.0, 0.3333, 0.383], ["H", 0.1667, 0.6667, 0.3585], ["H", 0.3333, 0.0, 0.3585], ["H", 0.1667, 0.1667, 0.3585], ["H", 0.3333, 0.5, 0.3585], ["H", 0.5, 0.8333, 0.3585], ["H", 0.5, 0.3333, 0.3585], ["H", 0.6667, 0.6667, 0.3585], ["H", 0.8333, 0.0, 0.3585], ["H", 0.6667, 0.1667, 0.3585], ["H", 0.8333, 0.5, 0.3585], ["H", 0.0, 0.8333, 0.3585], ["H", 0.0, 0.3333, 0.3585], ["Si", 0.0042, 0.5026, 0.9986], ["Si", 0.1684, 0.8324, 0.9999], ["Si", 0.0024, 0.9995, 0.9999], ["Si", 0.1676, 0.3321, 0.9987], ["Si", 0.3356, 0.6651, 0.0006], ["Si", 0.3385, 0.1695, 0.9983], ["Si", 0.5019, 0.4984, 0.9989], ["Si", 0.6705, 0.8319, 0.0002], ["Si", 0.5039, 0.0021, 0.0022], ["Si", 0.6716, 0.3326, 0.0004], ["Si", 0.8356, 0.6663, 0.9995], ["Si", 0.8327, 0.161, 0.0004], ["C", 0.1697, 0.6667, 0.0144], ["C", 0.3346, 0.0012, 0.0138], ["C", 0.1707, 0.1678, 0.0132], ["C", 0.3345, 0.4981, 0.0136], ["C", 0.5024, 0.8329, 0.0142], ["C", 0.5035, 0.3338, 0.0138], ["C", 0.6679, 0.664, 0.014], ["C", 0.8356, 0.9973, 0.0151], ["C", 0.6697, 0.1662, 0.0154], ["C", 0.8374, 0.5007, 0.0137], ["C", 0.0024, 0.833, 0.0139], ["C", 0.0014, 0.3333, 0.0129], ["Si", 0.1669, 0.6664, 0.0577], ["Si", 0.3329, 0.0004, 0.0575], ["Si", 0.1676, 0.1671, 0.0571], ["Si", 0.3332, 0.4992, 0.0574], ["Si", 0.5004, 0.8331, 0.0578], ["Si", 0.5004, 0.3335, 0.0573], ["Si", 0.6668, 0.6658, 0.0574], ["Si", 0.8336, 0.9991, 0.0578], ["Si", 0.6673, 0.1665, 0.0582], ["Si", 0.8342, 0.5001, 0.0574], ["Si", 0.0002, 0.8332, 0.0574], ["Si", 0.0003, 0.3335, 0.057], ["C", 0.1667, 0.5, 0.0721], ["C", 0.3333, 0.8333, 0.0721], ["C", 0.1667, 1.0, 0.0721], ["C", 0.3333, 0.3333, 0.0721], ["C", 0.5, 0.6667, 0.0721], ["C", 0.5, 0.1667, 0.0721], ["C", 0.6667, 0.5, 0.0721], ["C", 0.8333, 0.8333, 0.0721], ["C", 0.6667, 1.0, 0.0721], ["C", 0.8333, 0.3333, 0.0721], ["C", 0.0, 0.6667, 0.0721], ["C", 0.0, 0.1667, 0.0721], ["Si", 0.1667, 0.5, 0.1155], ["Si", 0.3333, 0.8333, 0.1155], ["Si", 0.1667, 1.0, 0.1155], ["Si", 0.3333, 0.3333, 0.1155], ["Si", 0.5, 0.6667, 0.1155], ["Si", 0.5, 0.1667, 0.1155], ["Si", 0.6667, 0.5, 0.1155], ["Si", 0.8333, 0.8333, 0.1155], ["Si", 0.6667, 1.0, 0.1155], ["Si", 0.8333, 0.3333, 0.1155], ["Si", 0.0, 0.6667, 0.1155], ["Si", 0.0, 0.1667, 0.1155], ["C", 0.1667, 0.6667, 0.13], ["C", 0.3333, 0.0, 0.13], ["C", 0.1667, 0.1667, 0.13], ["C", 0.3333, 0.5, 0.13], ["C", 0.5, 0.8333, 0.13], ["C", 0.5, 0.3333, 0.13], ["C", 0.6667, 0.6667, 0.13], ["C", 0.8333, 0.0, 0.13], ["C", 0.6667, 0.1667, 0.13], ["C", 0.8333, 0.5, 0.13], ["C", 0.0, 0.8333, 0.13], ["C", 0.0, 0.3333, 0.13], ["Si", 0.1667, 0.6667, 0.1732], ["Si", 0.3333, 0.0, 0.1732], ["Si", 0.1667, 0.1667, 0.1732], ["Si", 0.3333, 0.5, 0.1732], ["Si", 0.5, 0.8333, 0.1732], ["Si", 0.5, 0.3333, 0.1732], ["Si", 0.6667, 0.6667, 0.1732], ["Si", 0.8333, 0.0, 0.1732], ["Si", 0.6667, 0.1667, 0.1732], ["Si", 0.8333, 0.5, 0.1732], ["Si", 0.0, 0.8333, 0.1732], ["Si", 0.0, 0.3333, 0.1732], ["C", 1.0, 0.5, 0.1875], ["C", 0.1667, 0.8333, 0.1875], ["C", 0.0, 0.0, 0.1875], ["C", 0.1667, 0.3333, 0.1875], ["C", 0.3333, 0.6667, 0.1875], ["C", 0.3333, 0.1667, 0.1875], ["C", 0.5, 0.5, 0.1875], ["C", 0.6667, 0.8333, 0.1875], ["C", 0.5, 1.0, 0.1875], ["C", 0.6667, 0.3333, 0.1875], ["C", 0.8333, 0.6667, 0.1875], ["C", 0.8333, 0.1667, 0.1875], ["Si", 1.0, 0.5, 0.231], ["Si", 0.1667, 0.8333, 0.231], ["Si", 0.0, 0.0, 0.231], ["Si", 0.1667, 0.3333, 0.231], ["Si", 0.3333, 0.6667, 0.231], ["Si", 0.3333, 0.1667, 0.231], ["Si", 0.5, 0.5, 0.231], ["Si", 0.6667, 0.8333, 0.231], ["Si", 0.5, 1.0, 0.231], ["Si", 0.6667, 0.3333, 0.231], ["Si", 0.8333, 0.6667, 0.231], ["Si", 0.8333, 0.1667, 0.231], ["C", 0.1667, 0.6667, 0.2454], ["C", 0.3333, 0.0, 0.2454], ["C", 0.1667, 0.1667, 0.2454], ["C", 0.3333, 0.5, 0.2454], ["C", 0.5, 0.8333, 0.2454], ["C", 0.5, 0.3333, 0.2454], ["C", 0.6667, 0.6667, 0.2454], ["C", 0.8333, 0.0, 0.2454], ["C", 0.6667, 0.1667, 0.2454], ["C", 0.8333, 0.5, 0.2454], ["C", 0.0, 0.8333, 0.2454], ["C", 0.0, 0.3333, 0.2454], ["H", 0.1667, 0.6667, 0.27], ["H", 0.3333, 0.0, 0.27], ["H", 0.1667, 0.1667, 0.27], ["H", 0.3333, 0.5, 0.27], ["H", 0.5, 0.8333, 0.27], ["H", 0.5, 0.3333, 0.27], ["H", 0.6667, 0.6667, 0.27], ["H", 0.8333, 0.0, 0.27], ["H", 0.6667, 0.1667, 0.27], ["H", 0.8333, 0.5, 0.27], ["H", 0.0, 0.8333, 0.27], ["H", 0.0, 0.3333, 0.27], ["O", 0.6843, 0.1559, 0.9022], ["Zr", 0.6366, 0.6615, 0.6952], ["Zr", 0.5553, 0.6771, 0.9301], ["O", 0.8661, 0.5069, 0.9013], ["Hf", 0.8163, 0.3337, 0.6942], ["Hf", 0.6131, 0.4709, 0.8698], ["O", 0.6671, 0.8186, 0.9629], ["Hf", 0.7244, 0.7412, 0.8113], ["O", 0.1729, 0.8242, 0.9619], ["O", 0.9524, 0.0644, 0.7341], ["O", 0.8974, 0.5301, 0.7259], ["Zr", 0.4197, 0.3098, 0.7024], ["O", 0.0251, 0.8387, 0.8994], ["O", 0.9612, 0.3084, 0.9193], ["O", 0.5922, 0.5527, 0.8313], ["O", 0.8475, 0.1833, 0.668], ["O", 0.4667, 0.3484, 0.7609], ["O", 0.0423, 0.1246, 0.8416], ["O", 0.6288, 0.4691, 0.7125], ["O", 0.3351, 0.1777, 0.6657], ["Zr", 0.9627, 0.4102, 0.7572], ["O", 0.1662, 0.3314, 0.9598], ["O", 0.3921, 0.3676, 0.871], ["O", 0.385, 0.1223, 0.7211], ["O", 0.0178, 0.3635, 0.7124], ["O", 0.2049, 0.4921, 0.753], ["O", 0.3271, 0.652, 0.6662], ["O", 0.338, 0.6657, 0.9621], ["O", 0.9822, 0.518, 0.6672], ["Hf", 0.5558, 0.1794, 0.9319], ["O", 0.3432, 0.5092, 0.9145], ["O", 0.8427, 0.9895, 0.8979], ["Hf", 0.2775, 0.7266, 0.765], ["O", 0.3683, 0.9992, 0.9105], ["O", 0.8444, 0.6679, 0.9619], ["O", 0.0046, 0.0207, 0.6666], ["O", 0.6128, 0.6269, 0.772], ["O", 0.7607, 0.2589, 0.7348], ["Zr", 0.1997, 0.325, 0.8571], ["O", 0.8233, 0.6687, 0.6657], ["Zr", 0.254, 0.8675, 0.8702], ["O", 0.0716, 0.6028, 0.7824], ["O", 0.7219, 0.3716, 0.8491], ["O", 0.0901, 0.418, 0.8718], ["O", 0.1642, 0.3532, 0.6648], ["O", 0.4735, 0.9847, 0.6682], ["O", 0.8249, 0.1387, 0.9638], ["O", 0.9164, 0.2551, 0.7903], ["O", 0.5003, 0.0061, 0.964], ["O", 0.5234, 0.143, 0.7981], ["Hf", 0.3838, 0.4932, 0.7725], ["O", 0.7216, 0.8677, 0.8464], ["O", 0.1614, 0.0808, 0.7741], ["Zr", 0.1486, 0.486, 0.927], ["O", 0.1135, 0.8749, 0.7235], ["O", 0.4063, 0.9273, 0.745], ["Zr", 0.3432, 0.3188, 0.9257], ["O", 0.1835, 0.69, 0.9107], ["Zr", 0.3638, 0.0839, 0.7683], ["Hf", 0.2424, 0.5159, 0.7019], ["O", 0.2333, 0.8763, 0.7886], ["Hf", 0.0383, 0.1549, 0.7961], ["O", 0.6602, 0.8159, 0.6666], ["Hf", 0.6445, 0.9712, 0.873], ["Zr", 0.9703, 0.9012, 0.7515], ["O", 0.2349, 0.3021, 0.7147], ["Zr", 0.8635, 0.3355, 0.881], ["O", 0.493, 0.4967, 0.9607], ["O", 0.5276, 0.3242, 0.9096], ["Hf", 0.3273, 0.9233, 0.7018], ["O", 0.4545, 0.9265, 0.856], ["O", 0.4453, 0.5824, 0.7209], ["O", 0.7784, 0.1611, 0.8478], ["O", 0.7883, 0.4184, 0.7842], ["O", 0.674, 0.3194, 0.9635], ["O", 0.8797, 0.7117, 0.7808], ["O", 0.1497, 0.2052, 0.9034], ["Zr", 0.9517, 0.9208, 0.8666], ["O", 0.6617, 0.3221, 0.6661], ["Zr", 0.9537, 0.1176, 0.9333], ["Zr", 0.984, 0.6975, 0.6965], ["O", 0.88, 0.7429, 0.8397], ["Zr", 0.0524, 0.7445, 0.8136], ["Zr", 0.0257, 0.1752, 0.6956], ["Zr", 0.7041, 0.5117, 0.756], ["O", 0.0229, 0.5227, 0.9606], ["O", 0.513, 0.8288, 0.9105], ["O", 0.1504, 0.9424, 0.8448], ["O", 0.3546, 0.1841, 0.96], ["O", 0.4105, 0.6826, 0.7877], ["O", 0.4965, 0.4916, 0.6656], ["Hf", 0.3528, 0.8409, 0.937], ["O", 0.1619, 0.8304, 0.6666], ["O", 0.8236, 0.7406, 0.7218], ["O", 0.8792, 0.9486, 0.7913], ["O", 0.1342, 0.6868, 0.8468], ["Hf", 0.7201, 0.2501, 0.8125], ["O", 0.2342, 0.3521, 0.8082], ["Zr", 0.9775, 0.6774, 0.9295], ["O", 0.6616, 0.635, 0.8986], ["O", 0.0045, 0.0069, 0.9625], ["O", 0.2184, 0.6952, 0.7169]]}, "definitions": "The barrier for holes is the channel's valence edge less the insulator's, and that for electrons is the insulator's conduction edge less the channel's. By our own rule, the glass's valence edge passes over one filled level for every 20 anions, which in oxides usually puts it 0.2 to 0.7 eV under the highest, and with nitrogen can put it further. Its conduction edge passes over up to as many empty levels that are spread over fewer than ten atoms.", "run_times": ["r²SCAN and HSE06 on the channel's crystal (8 atoms): 8 s on 16 vCPUs (Intel Xeon).", "melt, quench and vibrations of the glass with PET-MAD, 6 runs (99 atoms): 1,718 to 1,877 s each on 4 vCPUs (AMD EPYC).", "r²SCAN relaxation of the glass in the DFT code, 6 runs (99 atoms): 141 to 843 s each on 16 vCPUs (AMD EPYC, Intel Xeon).", "levels of the glass in the DFT code, once with HSE06 and twice with dielectric-dependent PBE0, 6 runs (99 atoms): 269 to 452 s each on 16 vCPUs (AMD EPYC).", "melt and quench of the insulator on the channel with PET-MAD, 10 runs (270 atoms): 1,110 to 1,715 s each on 16 vCPUs (AMD EPYC).", "r²SCAN relaxation of the stack in the DFT code, 10 runs (366 atoms): 184 to 446 s each on 16 vCPUs (AMD EPYC)."]}